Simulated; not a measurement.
{"formula": "YSi3", "space_group": "Cmcm", "property": "orbital make-up of the electronic states", "method": {"name": "r²SCAN, with Löwdin's projections of the states", "program": "our DFT code", "known_error": "In our tests on 61 crystals, our DFT code and VASP agreed within 0.05 eV on a centre and 1 point on a share nine times in ten, but another choice of orbitals often changes a share by 10 to 60% of itself, and typically moves a centre by 0.1 eV, or by 0.3 for an early metal's d and 0.7 for a metal's p."}, "notes": ["Our DFT code projects the states on free atoms' orbitals, made orthogonal by Löwdin's method, and our own script averages over energy, so counts and shares are approximate.", "A shell's centre is the mean energy of the middle 80% of its filled states, over all its element's atoms, and its marks are the means around their 10% and 90% points. Its count includes its share of the bonds, so a formally empty shell has one too.", "Energies are from the Fermi level, and states are counted down to −17 eV. A shell may have gaps between its marks, so its centre is a mean and needn't be a level. Weight in a distant band can pull a mark far out, and the centre too.", "Densities of states are of both spins, and are converged to about 5%, except beside narrow peaks and in dips. Those at the Fermi level are averaged over about 0.1 eV, so beside a steep edge they take in its tail.", "The rest of the states lies in shells that aren't named, such as most elements' outer s, or in no orbital, as between the atoms. Most metals' empty p shells aren't projected on, so their neighbours' counts and shares take in part of that weight.", "The d shell of Y is wide enough to take in part of the neighbours' states, so its weight in the filled states and at the Fermi level can be too high."], "structure": {"cell": {"a": 3.842, "b": 21.018, "c": 3.772}, "sites": [["Y", "4c", 0, 0.0859, 0.25], ["Si", "4c", 0, 0.4668, 0.25], ["Si", "4c", 0, 0.6933, 0.25], ["Si", "4c", 0, 0.8053, 0.25]], "relaxed_in": "r²SCAN", "starting_structure": "a calculated one from the Alexandria database"}, "values": {"filled_shells": {"Y 4d": {"electrons_per_atom": 2.3, "centre_eV": -2.58, "lower_mark_eV": -7.6, "upper_mark_eV": -0.5}, "Si 3p": {"electrons_per_atom": 2.7, "centre_eV": -3.24, "lower_mark_eV": -8.1, "upper_mark_eV": -0.8}}, "states_at_the_fermi_level_per_eV_per_atom": 0.3, "mean_states_per_eV_per_atom_in_ranges_from_the_fermi_level": {"−1.5 to 0 eV": 0.47, "−0.3 to 0 eV": 0.33, "0 to 0.3 eV": 0.29, "0 to 1.5 eV": 0.26}, "shares_at_the_fermi_level_percent": {"Si 3p": 57, "Y 4d": 33, "the rest": 10}, "states_at_the_fermi_level_per_eV_per_atom_of_its_element": {"Y 4d": 0.4, "Si 3p": 0.23}}, "ground_state": {"method": "r²SCAN", "program": "our DFT code", "energy_above_hull_meV_per_atom": 142, "magnetic_order": "none"}, "notes_on_the_results": {"notes": ["Within 1.5 eV of the Fermi level the density of states, per eV and atom and averaged over about 0.1 eV, is highest (0.63) at −1.05 eV. Within 1.5 eV of the Fermi level it is lowest (0.15) at +0.65 eV."]}, "run_times": {"this_property": ["Our DFT code, r²SCAN single point with density of states (8 atoms, 810 k-points, 17×17×17 k-mesh for the density of states): 21 s on 16 vCPUs (AMD EPYC)."]}}